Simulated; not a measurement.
{"formula": "BaCa2In6O12", "space_group": "P-6", "property": "elastic stiffness", "method": {"name": "r²SCAN, from the stresses under strains of about 1% with the atoms relaxed, at 0 K", "program": "dft", "known_error": "In our tests of r²SCAN on semiconductors and insulators without moments, the bulk modulus was typically 6% from the measured one (167 crystals), and the shear modulus 4%, mostly too high (57)."}, "notes": ["The constants are the independent ones, in Voigt's notation, with x along a and y in the plane of a and b.", "The first three moduli are a polycrystal's, as Hill's means of Reuss's and Voigt's bounds, and they give the sound speeds and the Debye temperature. The hydrostatic bulk modulus is a single crystal's, in the limit of zero pressure. The minimum conductivity is Cahill's estimate of what vibrations alone would carry in the same solid fully disordered, at high temperature, and isn't the crystal's.", "An elastically stable crystal can still have unstable vibrations.", "The remaining notes are on the crystal's structure and ground state.", "The gap in r²SCAN is typically 20 to 30% too narrow, by our tests."], "structure": {"cell": {"a": 9.907, "c": 3.249}, "sites": [["Ba", "1a", 0, 0, 0], ["Ca", "1c", "1/3", "2/3", 0], ["Ca", "1f", "2/3", "1/3", 0.5], ["In", "3j", 0.005, 0.3531, 0], ["In", "3k", 0.3525, 0.3482, 0.5], ["O", "3j", 0.1126, 0.8019, 0], ["O", "3j", 0.5316, 0.3975, 0], ["O", "3k", 0.1304, 0.5285, 0.5], ["O", "3k", 0.2859, 0.1017, 0.5]], "relaxed_in": "r²SCAN", "starting_structure": "a calculated one from the Materials Project"}, "values": {"bulk_modulus_GPa": 150, "shear_modulus_GPa": 66.8, "young_modulus_GPa": 174, "poisson_ratio": 0.31, "elastically_stable": true, "elastic_constants_GPa": {"C11": 233, "C12": 106, "C13": 94.3, "C33": 297, "C44": 59.5}, "density_g_per_cm3": 6.6, "hydrostatic_bulk_modulus_GPa": 149, "bulk_modulus_bounds_GPa": [149, 150], "shear_modulus_bounds_GPa": [65.9, 67.8], "universal_anisotropy_index": 0.15, "bulk_over_shear_modulus": 2.24, "young_moduli_along_x_y_z_GPa": [175, 175, 244], "linear_compressibilities_along_x_y_z_per_TPa": [2.44, 2.44, 1.82], "longitudinal_sound_speed_km_per_s": 6.02, "transverse_sound_speed_km_per_s": 3.18, "mean_sound_speed_km_per_s": 3.56, "debye_temperature_K": 448, "minimum_lattice_thermal_conductivity_W_per_m_K": 1.2}, "ground_state": {"method": "r²SCAN", "program": "dft", "energy_above_hull_meV_per_atom": 0, "magnetic_order": "none"}, "notes_on_the_results": {"notes": ["The remaining notes are on the crystal's structure and ground state.", "The crystal's relaxation began in space group P3 with 21 atoms in the primitive cell, and ended within 0.03 Å of the higher symmetry of space group P-6."]}, "run_times": {"this_property": ["r²SCAN relaxation in a fixed cell for the elastic constants, 3 runs (21 atoms, 81 k-points, 4 steps): 25 to 51 s each on 16 vCPUs, summing to 1.8 min.", "r²SCAN relaxation in a fixed cell for the elastic constants (21 atoms, 81 k-points, 4 steps): 57 s on 4 vCPUs (Intel Xeon 6975P-C).", "Together these used 33 vCPU-minutes."]}}